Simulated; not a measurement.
{"film": "amorphous In–Ga oxide (In:Ga = 3:1)", "defect": "a proton", "series": "Protons in whole cells of amorphous In–Ga–Zn oxides, from film to film", "method": "Plane-wave PAW DFT in our DFT code, at the one k-point (¼, ¼, ¼) and at the film's own fixed lattice. r²SCAN found the structures, with the middle of a smooth cutoff at 330 eV in the searches and then at 540 eV. HSE06, DD-PBE0 and HISS are single points at those structures, at 510 eV. DD-PBE0 has 1/ε∞ = 0.255 of exact exchange, by the film's calculated ε∞, and HISS is a double range-separated hybrid. An even number of electrons was relaxed without spin, and then tested for a lower magnetic state in r²SCAN, but not in the hybrids. \"HSE06, relaxed\" has each structure converged again in HSE06. The search alone was at the k-point (½, ½, ½). A site is named by the metals about its O in the perfect film. The proton was relaxed from three starts on every O, and from more on the lower ones, with no anneal of the film. The hydride was relaxed in holes throughout the cell, and again about the lowest. A minimum or a hop wasn't kept if its atoms that move over 0.5 Å are 20 or more, and form a chain across the cell, and so join their own images. A glass can relax for good when it's disturbed. So at low or limiting minima the defect was undone and the film relaxed, and any gain of over 0.05 eV was added back there, and at each minimum that is nearer to that film than to the first. That test can miss a gain, so a low site may still owe some of its depth to one. It can also find a gain that a form hadn't taken, which puts that form too high. At −1, H was also searched throughout the cell as a hydroxyl beside two electrons that metals trap, mostly by drawing two metals together as the O between them made way. That search was at (¼, ¼, ¼), and passed over any form whose undoing left the glass itself lower. Each such form has its own correction for images. It had no hops, so how fast it arises is unknown. Hops between those minima were then tried in rounds, the likeliest to carry the flow first, by nudged elastic bands or from guessed saddles, and each saddle was converged and relaxed down both sides. It gets the lesser of their gains, and lies no lower than either. A converged elastic band also joins its own ends, at its top, and a low one that failed to was run longer, with twice the images. A band can step over a narrow saddle or a gain, or pass through a minimum or a hop that spans the cell, and so may join its ends too low. The search paired only minima whose O lie within 3.5 Å in the perfect film, and tried at most two hops between two O. But the film can shift two O together, so a last stage also allowed pairs whose O lie further apart, and any hop that was guessed to be low. It tried those that were likely to lower the way across, in up to six rounds. The long-range barrier is the top of the lowest way that was found from a site to its own periodic image, over the cell's lowest site, without the zero-point energy. The diffusivity D is that of one defect in equilibrium on the whole periodic network, as the mean of three axes. The search aims at the lowest way in any direction, so D is often that of one channel, which repeats from cell to cell. Rates are from harmonic transition-state theory with quantum modes and no thermal expansion, times Skodje and Truhlar's tunnelling factor for a parabolic barrier. A prefactor is one saddle's rate divided by exp(−barrier/kT), so it includes the zero-point energy, which the barrier leaves out. Every method's rate has r²SCAN's prefactor, in which any other mode within 15 cm⁻¹ of zero counts as 15. The modes are the whole cell's, at the search's settings. A site's share of the time includes its vibrations' free energy, and a rate from the lowest site counts only for that site's share. Only the sites and saddles that matter most were converged at 540 eV, and have their own hybrids and modes. The rest keep the search's energies, moved as those moved on average, though a hybrid can reorder them by a few tenths of an eV. A linear fit of ours, of the hybrids' energies to interatomic distances, then picked any further minima of charge +1 that a hybrid might put under the lowest, and up to three of those were converged too. One was passed over if it lay in another relaxed film, or if its own or a neighbour's undoing showed a gain in r²SCAN, or by that fit one of over half its depth in a hybrid. No value is the fit's. It also picked saddles to converge, where their assumed heights made a hybrid's way across seem too low or too high. A step's free energy is never taken as lower than that of either end. Where unconverged minima more than halved D in that way, the weightiest were converged too. A missed hop would make D too low, and a missed deeper site too high. A real film also has rarer and deeper sites than one cell, and other defects that trap, so fewer defects should move more slowly there. A formation energy has the Fermi level at the same method's conduction edge, with the atoms at rest, counts O from ½O₂ and H from ½H₂, and has Kumagai and Oba's correction for a charge's images, as the mean over the cell's converged structures at that charge. The level is the Fermi level at which the lowest forms that were found at the two charges tie, wherever they lie in the cell. It's counted from that edge, so one in the gap is negative. D at the edge is for the Fermi level at the conduction edge, if the proton freely becomes the cell's lowest hydride or, where that was searched, its lowest hydroxyl beside two trapped electrons, which are assumed not to move. It counts H's own three modes in each. A hydride can in fact hop, which may raise it by several decades where the (+1/−1) level is in the gap, while a lower form at −1 would lower it. In, Ga and Zn count as bonded to O within 2.65, 2.35 and 2.5 Å, and to H within 2.45, 2.2 and 2.25. A bond to O is broken or made if it passes that by 0.15 Å on both sides.", "film's_making": "The film is modelled by 8 cubic, periodic and stoichiometric cells of 180 atoms, with no surface and no hydrogen of their own. A learned potential cooled each from a melt, at 10 K/ps from 1,900 to 700 K, at no pressure. r²SCAN relaxed the cells to zero pressure, though a cube keeps a shear stress of about 1 GPa, and aged them: it put a vacancy (neutral, and +2) or a proton at each O, or a hydride beside each metal atom, relaxed, undid that and relaxed again, and kept any form that was over 0.04 eV lower with no O–O or metal–metal bond. A wider search can still find lower ones. A sputtered or ALD film isn't made so, and its structure may differ.", "known_errors": "In six cells of different compositions, r²SCAN's search went on with more starts at every O and about 70% more hops, but within its limits on which minima it pairs. That moved the barrier by at most 0.04 eV (3%), and D at 300 °C by at most 0.4 of a decade. An anneal by a learned potential, of 32 ps at up to 900 K, then led to a deeper site in two, by 0.12 and 0.18 eV (9 and 15% of the barrier, and about a decade in D), or in all six, by up to 0.5, if changes that span the cell count. In 14 cells the lowest site and the two weightiest saddles were converged again in a cell eight times as large, in r²SCAN at the lower cutoff and with no new search. The heights of 27 saddles moved by 0.12 eV (root mean square; 9% of the mean barrier), and by up to 0.3, while 1 didn't converge. None of those cells was of lowered density. Some of a site's depth in a hybrid may be a gain of the film's that r²SCAN lacks. The remaining tests were of single hops in such films. At the full cutoff and with opposite finite differences, 12 hops' r²SCAN prefactors moved by 0.08 of a decade (root mean square; 20%), but the harmonic approximation itself wasn't tested. At the same structures, 31 r²SCAN barriers differed in VASP by 0.05 eV (root mean square; 6%). Against the RPA at the same structures, 36 barriers of defects with H were on average 12% lower in r²SCAN, and 7 to 8% in HSE06 and DD-PBE0, while HISS's scattered by 12%. For 24 of bare vacancies, the root mean square difference was 5% in HSE06 and DD-PBE0, 10% in r²SCAN and 14% in HISS.", "lab_check": "For H⁺ in crystalline In₂O₃, HSE06's diffusivity at 450 °C was 6 times the measured one, within our bar of 30 times, but its activation energy was 44% (0.21 eV) too high, which misses our bar of 25%. In amorphous InGaZnO₄, HSE06's diffusivity (a geometric mean of eight cells) was off from four measured ones by a factor of 12 (from the logarithms' root mean square), within the bar of 30, being about 12 times too low at 100 °C and 19 times too high at 400. Its activation energy was 54% (0.44 eV) over the slope through those four, which misses the bar of 25%, and the other methods' were 46 to 68% over. The search was widened after the first comparison, in which HSE06 had a factor of 14 and 61%. The four are from one study, by way of a later paper's figure, of films rich in H whose ratio we took to be 1:1:1, and don't lie on one line: deuterium's slope up to 200 °C is 0.89 eV, and H's from 300 °C is 1.29. In crystalline ZnO, where we set no bar as measured slopes disagree, HSE06's diffusivity at 300 °C was about 85 times two measured ones, which traps may lower. Models of films' anneals and transistors' drift that were built on like calculations have missed their tests against measurements.", "cell": {"name": "cell 3", "atoms": "In54 Ga18 O108", "side_Å": 13.35, "film's_density_g/cm³": 6.51, "defects_per_cm³": "4e+20"}, "search": "480 relaxations and 450 tried hops gave 351 minima and 360 saddles that were kept. Of those, 6 sites and 7 tops were converged at 540 eV and kept, which in r²SCAN at 300 °C have 97% of the defect's time and 81% of the resistance. The main ones are given.", "lowest_sites": [{"site": "O 134 (In4)", "hydrogen": [{"nearest_O_Å": 0.973, "next_O_Å": 2.58, "between_those_O_Å": 3.53, "nearest_O's_metals": "In at 2.22 Å (7 O), In at 2.42 Å (6 O), In at 2.46 Å (6 O)", "Bader_charge_e": 0.59}], "film's_change": {"furthest_move": "O by 0.41 Å"}, "over_the_lowest_eV": {"r²SCAN": 0.0, "HSE06": 0.0, "DD-PBE0": 0.0, "HISS": 0.0, "HSE06, relaxed": 0.0}, "share_of_the_defect's_time_in_r²SCAN": {"100 °C": "86%", "400 °C": "71%"}}, {"site": "O 136 (In3)", "hydrogen": [{"nearest_O_Å": 1.006, "next_O_Å": 1.64, "between_those_O_Å": 2.63, "nearest_O's_metals": "In at 2.19 Å (6 O), In at 2.21 Å (6 O), In at 2.21 Å (6 O)", "Bader_charge_e": 0.64}], "film's_change": {"furthest_move": "O by 1.09 Å", "move_over_0.5_Å": "2 O and 1 In", "bonds_broken": "2 In–O and 1 Ga–O", "bonds_made": "3 In–O and 1 Ga–O"}, "over_the_lowest_eV": {"r²SCAN": 0.07, "HSE06": 0.16, "DD-PBE0": 0.16, "HISS": 0.29, "HSE06, relaxed": 0.16}, "share_of_the_defect's_time_in_r²SCAN": {"100 °C": "13%", "400 °C": "17%"}}], "lowest_way_across_in_r²SCAN": {"steps": 16, "sites": "O 167 (In2Ga), O 128 (In3), O 103 (In4), O 128 (In3), O 137 (In3), O 110 (In3), O 117 (In4), O 78 (In4), O 134 (In4), O 125 (In2Ga), O 167 (In2Ga)"}, "limiting_steps": [{"step": "the proton moves to another O", "top": "a saddle", "sites": ["In2Ga", "In2Ga"], "H_moves_Å": 2.85, "film's_change": {"furthest_move": "O by 0.60 Å", "move_over_0.5_Å": "1 O", "bonds_broken": "2 In–O", "bonds_made": "1 In–O"}, "hydrogen": [{"nearest_O_Å": 1.112, "next_O_Å": 1.37, "between_those_O_Å": 2.48, "nearest_O's_metals": "Ga at 1.96 Å (4 O), In at 2.27 Å (5 O), In at 2.29 Å (5 O)", "Bader_charge_e": 0.6}], "atoms_within_3.5_Å_of_the_moving_H_xyz": "H 0.00 0.00 0.00; O 0.53 -0.87 -0.44; O -0.62 0.98 0.73; Ga -1.23 -1.61 -0.89; In 2.03 0.19 0.90; Ga -1.92 1.39 -0.52; O -1.73 -0.03 -1.82; O 1.56 2.30 -0.65; O -1.88 -2.10 0.73; In 0.25 2.95 0.93; In 2.05 -1.00 -2.15; O 1.58 -0.64 2.78; O 3.26 -0.03 -0.75; O 1.77 1.98 2.04; O -1.07 3.16 -0.95; O 1.17 0.60 -3.23", "imaginary_wavenumber_cm⁻¹": 271, "over_the_lowest_site_eV": {"r²SCAN": 1.22, "HSE06": 1.27, "DD-PBE0": 1.28, "HISS": 1.39, "HSE06, relaxed": 1.26}, "prefactor_from_r²SCAN's_lowest_site_THz": {"100 °C": 370.0, "200 °C": 190.0, "300 °C": 120.0, "400 °C": 93.0}, "share_of_the_network's_resistance_in_r²SCAN": {"100 °C": "59%", "400 °C": "27%"}, "sets_the_barrier_in": ["r²SCAN", "DD-PBE0"]}, {"step": "the proton moves to another O", "top": "a saddle", "sites": ["In3", "In4"], "H_moves_Å": 2.49, "film's_change": {"furthest_move": "O by 0.57 Å", "move_over_0.5_Å": "1 O", "bonds_broken": "1 In–O", "bonds_made": "1 In–O"}, "hydrogen": [{"nearest_O_Å": 1.188, "next_O_Å": 1.21, "between_those_O_Å": 2.36, "nearest_O's_metals": "In at 2.19 Å (5 O), In at 2.21 Å (6 O), In at 2.40 Å (5 O), In at 2.59 Å (6 O)", "Bader_charge_e": 0.6}], "atoms_within_3.5_Å_of_the_moving_H_xyz": "H 0.00 0.00 0.00; O -0.77 -0.08 -0.91; O 0.86 -0.31 0.79; In -0.54 -2.04 0.08; In 2.18 1.14 -0.11; In -0.76 2.36 -0.03; O 0.92 1.95 -1.69; O 1.02 2.55 0.98; O -1.57 -1.53 1.93; In -0.05 0.74 -3.05; O -2.00 1.71 1.72; In 1.57 -1.01 2.66; In -2.80 -0.14 -1.71; O 3.01 -0.62 -1.23; O 0.48 -2.95 -1.43; O -2.53 1.91 -1.04; Ga -1.90 0.18 2.75; O -0.13 0.32 3.47", "imaginary_wavenumber_cm⁻¹": 741, "over_the_lowest_site_eV": {"r²SCAN": 1.18, "HSE06": 1.25, "DD-PBE0": 1.26, "HISS": 1.38, "HSE06, relaxed": 1.25}, "prefactor_from_r²SCAN's_lowest_site_THz": {"100 °C": 680.0, "200 °C": 260.0, "300 °C": 140.0, "400 °C": 95.0}, "share_of_the_network's_resistance_in_r²SCAN": {"100 °C": "9%", "400 °C": "16%"}}, {"step": "the proton moves to another O, with its O–H bond whole at the top", "top": "a saddle", "sites": ["In4", "In4"], "H_moves_Å": 2.59, "film's_change": {"furthest_move": "O by 0.71 Å", "move_over_0.5_Å": "2 O and 1 In", "bonds_broken": "2 In–O", "bonds_made": "3 In–O"}, "hydrogen": [{"nearest_O_Å": 0.966, "next_O_Å": 1.81, "between_those_O_Å": 2.57, "nearest_O's_metals": "In at 2.12 Å (5 O), In at 2.15 Å (6 O), In at 2.40 Å (6 O)", "Bader_charge_e": 0.58}], "atoms_within_3.5_Å_of_the_moving_H_xyz": "H 0.00 0.00 0.00; O -0.17 0.79 0.53; O 1.01 -1.48 0.26; In -0.87 -2.06 -0.69; In 1.64 0.86 1.64; O 0.24 -1.21 -2.25; O -2.24 -1.14 0.70; In 2.07 -0.70 -1.47; In -1.74 0.27 2.27; In -1.05 2.71 0.13; O 3.04 0.52 -0.07; O -1.94 1.81 -1.72; O 0.23 0.41 3.22; In -3.29 0.44 -0.58; O -2.76 1.70 1.03; O 0.34 2.80 1.96", "imaginary_wavenumber_cm⁻¹": 273, "over_the_lowest_site_eV": {"r²SCAN": 1.17, "HSE06": 1.27, "DD-PBE0": 1.28, "HISS": 1.43, "HSE06, relaxed": 1.27}, "prefactor_from_r²SCAN's_lowest_site_THz": {"100 °C": 300.0, "200 °C": 240.0, "300 °C": 210.0, "400 °C": 200.0}, "share_of_the_network's_resistance_in_r²SCAN": {"100 °C": "16%", "400 °C": "7%"}, "sets_the_barrier_in": ["HSE06", "HISS", "HSE06, relaxed"]}], "long-range_barrier_eV": {"r²SCAN": 1.22, "HSE06": 1.27, "DD-PBE0": 1.28, "HISS": 1.43, "HSE06, relaxed": 1.27}, "its_range_across_methods": {"eV": 0.21, "percent_of_their_mean": 16}, "that_barrier_plus_the_lowest_site's_formation_energy_eV": {"r²SCAN": -0.27, "HSE06": -0.09, "DD-PBE0": 0.23, "HISS": 0.39, "HSE06, relaxed": -0.06}, "level_(+1/−1)_between_the_lowest_forms,_with_H⁻_alone_at_−1,_from_the_conduction_edge_eV": {"r²SCAN": 1.42, "HSE06": 1.3, "DD-PBE0": 0.97, "HISS": 0.92, "HSE06, relaxed": 1.25}, "that_level_with_the_lower_of_H⁻_and_a_hydroxyl_beside_two_trapped_electrons_eV": {"r²SCAN": 1.21, "HSE06": 1.01, "DD-PBE0": 0.7, "HISS": 0.68, "HSE06, relaxed": 0.97}, "methods_agree_on_that_one's_sign": true, "note_on_it": "In r²SCAN it rests on a shallow trap, whose electrons the band may take in a larger cell.", "diffusivity": {"100 °C": {"log10_of_D_in_cm²/s": {"r²SCAN": -16.4, "HSE06": -17.3, "DD-PBE0": -17.3, "HISS": -19.1, "HSE06, relaxed": -17.2}, "range_in_decades": 2.7, "log10_of_D_at_the_edge": "the same", "proton's_over_deuteron's_in_r²SCAN": 2.2}, "200 °C": {"log10_of_D_in_cm²/s": {"r²SCAN": -13.3, "HSE06": -13.9, "DD-PBE0": -13.9, "HISS": -15.3, "HSE06, relaxed": -13.8}, "range_in_decades": 2.0, "log10_of_D_at_the_edge": "the same", "proton's_over_deuteron's_in_r²SCAN": 1.9}, "300 °C": {"log10_of_D_in_cm²/s": {"r²SCAN": -11.2, "HSE06": -11.7, "DD-PBE0": -11.7, "HISS": -12.8, "HSE06, relaxed": -11.6}, "range_in_decades": 1.5, "log10_of_D_at_the_edge": "the same", "proton's_over_deuteron's_in_r²SCAN": 1.7}, "400 °C": {"log10_of_D_in_cm²/s": {"r²SCAN": -9.8, "HSE06": -10.2, "DD-PBE0": -10.2, "HISS": -11.0, "HSE06, relaxed": -10.1}, "range_in_decades": 1.2, "log10_of_D_at_the_edge": "the same", "proton's_over_deuteron's_in_r²SCAN": 1.5}}, "Arrhenius_fit_of_D": {"activation_energy_eV": {"r²SCAN": 1.1, "HSE06": 1.18, "DD-PBE0": 1.19, "HISS": 1.34, "HSE06, relaxed": 1.17}, "log10_of_D0_in_cm²/s": {"r²SCAN": -1.6, "HSE06": -1.3, "DD-PBE0": -1.3, "HISS": -0.9, "HSE06, relaxed": -1.3}}, "notes": ["In the search, the defect was undone at 43 minima of charge +1, and the film gained under 0.05 eV at each.", "Of the minima that the fit picked, 1 was converged and kept."], "run_times": ["rough r²SCAN relaxations of a search, in our DFT code, 49 runs (180 atoms): 41 to 601 s each on 4 vCPUs (AMD EPYC, Intel Xeon).", "rough r²SCAN searches for saddles, from guesses or nudged elastic bands, with their descents, in our DFT code, 270 runs (181 atoms): 144 to 4,234 s each on 4 vCPUs (AMD EPYC, Intel Xeon).", "rough r²SCAN relaxations of a search, in our DFT code (180 atoms): 238 s on 8 vCPUs (Intel Xeon).", "r²SCAN relaxation and single point, in our DFT code, 7 runs (181 atoms): 313 to 749 s each on 8 vCPUs (AMD EPYC, Intel Xeon).", "single points in HSE06, DD-PBE0, HISS, with the search for lower states, in our DFT code, 13 runs (181 atoms): 44 to 81 s each on one H100.", "HSE06 relaxation and single point, in our DFT code, 7 runs (181 atoms): 23 to 31 s each on one H100.", "the whole cell's rough r²SCAN force constants, by finite differences, in our DFT code, 12 runs (181 atoms): 160 to 208 s each on one H100.", "r²SCAN saddle search and single point, in our DFT code, 6 runs (181 atoms): 242 to 565 s each on 8 vCPUs (AMD EPYC, Intel Xeon).", "HSE06 saddle search and single point, in our DFT code, 6 runs (181 atoms): 32 to 53 s each on one H100.", "the molecule H₂ in each method, in our DFT code (2 atoms): 44 s on one H200."]}